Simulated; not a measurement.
{"formula": "Cr3Ir", "space_group": "Pm-3n", "property": "relaxed structure and ground state", "method": {"name": "optB86b-vdW", "program": "VASP 6.6.1", "in_general": "The crystal is relaxed with density functional theory in VASP, a plane-wave PAW code, using optB86b-vdW, a nonlocal van der Waals functional, with spin. DFT starts from a learned potential's guess (PET-MAD or PET-OMat) where that lies near the starting structure, and from the starting structure too where the guess goes far. A few collinear magnetic orders are tried wherever a moment survives, and the relaxation keeps the starting symmetry unless such an order lowers it. All this is at 0 K, for perfectly ordered crystals, without zero-point energy, spin–orbit coupling or a Hubbard U. VASP gives the energies, forces and stresses, and our own optimiser moves the atoms and the cell, with the stress corrected for the finite cutoff.", "caveats": ["This functional's exchange is a GGA's, which makes a magnetic insulator's gap far too narrow, or closes it. In our test rev-vdW-DF2 gave NiCl₂ 1.0 eV, where HSE06 gave 4.2."]}, "notes": ["This functional's exchange is a GGA's, which makes a magnetic insulator's gap far too narrow, or closes it. In our test rev-vdW-DF2 gave NiCl₂ 1.0 eV, where HSE06 gave 4.2."], "structure": {"cell": {"a": 4.633}, "sites": [["Cr", "6c", 0.25, 0, 0.5], ["Ir", "2a", 0, 0, 0]], "relaxed_in": "optB86b-vdW", "starting_structure": "a measured one from the Crystallography Open Database", "before_relaxation": {"space_group": "Pm-3n", "cell": {"a": 4.685}, "sites": [["Cr", "6c", 0.25, 0, 0.5], ["Ir", "2a", 0, 0, 0]]}}, "values": {"volume_Å3_per_atom": 12.43, "density_g_per_cm3": 11.63, "formation_energy_eV_per_atom": -0.065, "band_gap_eV": 0.0, "magnetic_order": "antiferromagnetic", "net_spin_moment_μB_per_formula_unit": 0.0, "largest_atomic_spin_moment_μB": 0.86}, "measured": ["Measured at an unlisted temperature: a = 4.685 Å (Flükiger et al., Journal of Physics and Chemistry of Solids 32, 459, 1971; COD 1524369). The relaxed volume is 3.3% smaller."], "notes_on_the_results": {"notes": ["Relaxed Cr₃Ir: space group Pm-3n, 8 atoms in the primitive cell, 12.43 Å³ per atom, 11.63 g/cm³", "Neighbours: Cr has 10 Cr (2 at 2.32 and 8 at 2.84 Å) and 4 Ir at 2.59 Å. Ir has 12 Cr at 2.59 Å [icosahedron].", "Formation energy: −0.065 eV per atom, from antiferromagnetic bcc Cr (space group Im-3m) and fcc Ir (space group Fm-3m).", "Magnetism: antiferromagnetic, with no net moment. Spins are opposed in all of the Cr–Cr pairs at 2.32 Å and in half at 2.84 Å. The spins form alternating (111) layers, 1.3 Å apart. The moments within atomic spheres, whose radii are about 0.4 of each atom's shortest bond and so grow with it, are Cr ±0.86 μB. DFT often gives a metal weak moments that the real one lacks, so these may not be real.", "This is the lowest state found from 18 collinear starts. On the structure relaxed from parallel spins, rougher runs with fewer k-points give the states these energies in meV per Cr, by the share of Cr–Cr pairs that are opposed: this order (all at 2.31 Å, half at 2.83 Å and none at 4.62 Å), −2.4; no moments, 0; all at 2.31 Å and none at 4.62 Å (0.4 μB on only 1/3 of the Cr), +0.1; all at 2.31 Å and 2/3 at 4.62 Å (0.4 μB on only 1/3 of the Cr), +0.3. With each relaxed and with the full k-points, this state lies 6.1 meV per Cr below the state without moments. The list leaves out further states, from +0.7 up.", "This order strains the crystal by up to 0.6%, which is averaged out in the structure above.", "Band gap (optB86b-vdW): none, so it is a metal. The density of states at the Fermi level, averaged over about 0.1 eV, is 1.23 per eV per atom."]}, "run_times": {"this_calculation": ["VASP, optB86b-vdW single point, 15 runs (8 atoms): from 27 s (256 k-points, light settings) to 5.6 min (500 k-points, spin-polarised) on 16 vCPUs, summing to 31 min.", "VASP, optB86b-vdW single point, 7 runs (16 atoms, 128 k-points, spin-polarised, light settings): 4.6 to 7.8 min each on 32 vCPUs, summing to 46 min.", "The learned potential PET-OMat, finite-difference Hessian to precondition DFT's relaxation, 7 runs (8 atoms): 7 to 9 s each on 4 vCPUs (Intel Xeon), summing to 54 s.", "VASP, optB86b-vdW relaxation, 7 runs (8 atoms): from 93 s (256 k-points, 3 steps) to 13 min (256 k-points, spin-polarised, 6 steps) on 16 vCPUs, summing to 53 min.", "VASP, optB86b-vdW single point with band energies (8 atoms, 500 k-points, bands at 125 k-points, spin-polarised): 7.4 min on 16 vCPUs (AMD EPYC).", "Together these used 49 vCPU-hours."]}}